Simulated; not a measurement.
{"material": "amorphous Sb₁₀Se₉₀", "family": "selector and phase-change alloys", "design": {"base": "Se", "second": "Sb", "second_percent": 10, "third": null, "third_percent": 0, "fourth": null, "fourth_percent": 0}, "nominal_atomic_percent": {"Sb": 10.0, "Se": 90.0}, "method": "One cell of this glass. A learned potential (a NEP) made a melt of about 100 atoms at 1400 K. The DFT code then cooled it on r²SCAN+rVV10's own forces, from 1200 to 300 K at 14 K/ps under 0.3 GPa, at Γ, with large-core PAW datasets, a cutoff of 300 eV, a smearing of 0.15 eV, steps of 10 fs and a loose convergence of the electrons. It then relaxed the atoms and the volume at 0 K, with its usual datasets. One cell's values scatter about the glass's. The load was chosen to bring six trial glasses near their measured densities when a learned potential cooled them. So fast a quench leaves more disorder than a real glass has, and the composition may really crystallise or unmix. The DFT code calculated the cells in r²SCAN+rVV10 at Γ, without spin. A cell counts as relaxed if no force is over 0.15 eV/Å. A learned potential proposes how the ions follow a strain or a field, and directions in which it slides are pinned. That can leave one cell's modulus a fifth too high. The moduli are Voigt's averages, an upper bound. Neighbours are counted within 0.4 Å of the sum of their covalent radii but not across four-membered rings, and their means are over the atoms. The mean bond length averages each kind of bond's median. The formation energy is from the elements' crystals, in the same build and at the same cutoff but on their own k-meshes, with no correction. The electrons' responses are plain r²SCAN's. ε∞ and the Born charges are by perturbation theory, on a shifted 2×2×2 mesh. The spectrum is the DFT code's, of independent electrons on a 2×2×2 mesh, with the empty bands raised by HSE06's shift. Tauc's line is fitted where α is 100,000 to 400,000 per cm. The index is at 1550 nm, from that spectrum alone. The index leaves out the defects' absorption, below the Tauc gap or under 0.25 eV in r²SCAN. From that cut up to the foot of the range of Tauc's fit, or to 0.2 eV above the cut if that is higher, ε₂ is capped by a curve of Tauc's form, (1 − cut/E)², which is scaled to meet the spectrum there, so that ε₂ falls to zero with no step. That shape is a choice. The cut, and the share of ε₂ that the cap keeps, are the whole glass's. A nearly gapless cell's index can be a fifth from the others'. In plain r²SCAN this cell's gap is 1.35 eV at Γ, but 1.25 eV on the spectrum's mesh, so a gap at Γ overstates its band gap.", "check_against_measurements": "None of these values has been checked against measurements.", "atoms_in_the_cell": {"Sb": 10, "Se": 90}, "density_g_per_cm3": 4.432, "youngs_modulus_gpa": null, "mean_coordination": 2.12, "mean_bond_length_angstrom": 2.431, "formation_energy_ev_per_atom": 0.025, "static_dielectric_constant": 9.773, "refractive_index": 2.749, "tauc_gap_ev": null, "bulk_modulus_gpa": null, "shear_modulus_gpa": null, "electronic_dielectric_constant": 7.765, "hse06_gap_between_levels_at_gamma_ev": 1.861, "failures": [], "structure_relaxed_by_dft": {"cubic_cell_side_angstrom": 14.611, "positions_angstrom": {"Sb": [[1.131, 11.416, 8.428], [3.582, 9.281, 10.728], [10.397, 0.061, 12.753], [12.849, 13.517, 8.037], [0.178, 5.875, 9.971], [5.711, 7.193, 6.64], [11.498, 3.919, 10.472], [12.847, 6.211, 13.855], [5.179, 13.268, 6.848], [6.179, 3.632, 8.155]], "Se": [[2.621, 2.831, 13.461], [11.121, 7.166, 1.011], [1.765, 12.216, 10.852], [6.543, 6.706, 2.722], [14.177, 8.098, 7.327], [8.15, 13.774, 4.363], [12.233, 13.147, 11.755], [3.507, 13.636, 10.123], [7.444, 13.357, 10.601], [7.392, 12.242, 6.006], [2.459, 0.959, 6.366], [6.084, 13.895, 0.166], [12.914, 8.248, 12.22], [1.559, 8.823, 8.612], [8.296, 4.344, 9.576], [4.19, 2.499, 5.789], [7.949, 2.333, 0.884], [9.12, 12.527, 13.532], [13.731, 12.673, 3.891], [3.8, 8.591, 14.427], [7.05, 5.003, 6.147], [11.817, 6.304, 9.292], [6.827, 8.934, 1.782], [14.113, 4.649, 3.415], [0.271, 3.003, 4.942], [8.19, 8.878, 5.342], [10.119, 9.059, 0.044], [1.493, 8.848, 3.137], [9.758, 0.93, 1.775], [3.44, 5.898, 7.149], [3.985, 10.884, 14.1], [8.511, 7.581, 8.902], [6.417, 11.995, 1.541], [2.547, 14.58, 1.472], [0.02, 5.804, 7.335], [3.408, 9.847, 6.119], [3.746, 12.969, 4.712], [8.504, 12.31, 2.567], [14.058, 3.469, 10.554], [10.066, 4.086, 3.216], [10.972, 4.771, 12.837], [2.694, 5.524, 1.739], [4.839, 7.477, 4.12], [0.366, 10.654, 0.109], [13.262, 11.129, 8.977], [5.203, 7.225, 10.397], [12.509, 9.339, 3.943], [2.193, 4.98, 12.678], [11.386, 13.197, 4.274], [8.885, 4.479, 1.206], [5.14, 3.527, 14.504], [4.831, 0.758, 1.467], [2.192, 8.295, 12.701], [11.447, 2.474, 2.144], [2.82, 1.25, 10.157], [8.779, 2.243, 5.632], [13.512, 2.039, 14.464], [13.959, 14.432, 2.437], [11.019, 7.856, 10.891], [11.679, 7.583, 5.259], [7.174, 8.562, 10.565], [4.443, 4.059, 2.142], [13.11, 1.525, 5.332], [4.8, 10.819, 7.804], [8.747, 11.612, 11.395], [0.748, 4.116, 1.494], [9.138, 9.321, 7.414], [10.316, 13.114, 7.85], [1.695, 11.002, 1.955], [10.345, 3.702, 6.601], [13.997, 8.224, 2.465], [2.717, 5.023, 10.343], [12.924, 13.579, 0.337], [12.117, 2.324, 7.31], [9.568, 7.113, 4.399], [7.845, 8.537, 14.338], [1.863, 14.126, 13.939], [9.15, 0.384, 10.412], [3.217, 4.556, 5.236], [5.288, 10.73, 12.113], [0.525, 1.383, 12.998], [7.414, 1.415, 7.357], [12.79, 11.314, 0.769], [5.363, 5.511, 13.239], [10.879, 11.715, 6.005], [7.915, 3.412, 11.704], [13.078, 0.183, 10.31], [1.384, 1.678, 8.304], [4.428, 10.76, 4.199], [7.71, 5.399, 12.963]]}}, "notes_on_the_results": {"why_null": "Values of tauc_gap_ev that aren't known to be sound are left out. Values of youngs_modulus_gpa, bulk_modulus_gpa and shear_modulus_gpa that aren't known to be sound are left out."}, "run_times": ["melt and quench on a learned NEP in LAMMPS, and an anneal on PET-MAD-S 1.6, of which only 4 hot melts are used here, 6 runs (100 atoms): 789 to 1,122 s each on 4 vCPUs (AMD EPYC).", "r²SCAN+rVV10 dynamics in the DFT code, for one of a quench's four stages, 16 runs (100 atoms): 2,061 to 9,216 s each on 16 vCPUs (AMD EPYC, Intel Xeon).", "r²SCAN+rVV10 relaxation, 4 runs (100 atoms): 189 to 287 s each on 8 vCPUs (AMD EPYC).", "r²SCAN+rVV10 elastic constants in the DFT code, with the ions' moves proposed by the learned potential PET-MAD-S 1.6, 4 runs (100 atoms): 233 to 407 s each on 16 vCPUs (Intel Xeon).", "r²SCAN optical spectrum and HSE06 levels in the DFT code, 4 runs (100 atoms): 127 to 459 s each on 16 vCPUs (AMD EPYC, Intel Xeon).", "r²SCAN response to a field in the DFT code, 4 runs (100 atoms): 600 to 1,947 s each on 16 vCPUs (AMD EPYC, Intel Xeon).", "r²SCAN+rVV10 force constants in the DFT code, along moves proposed by the learned potential PET-MAD-S 1.6, 4 runs (100 atoms): 145 to 215 s each on 16 vCPUs (AMD EPYC, Intel Xeon)."]}